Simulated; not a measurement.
{"formula": "LiNi4Cd", "space_group": "F-43m", "property": "relaxed structure and formation energy", "method": {"name": "r²SCAN", "program": "dft", "known_error": "On magnetic metals in our tests, it missed measured formation enthalpies by 0.08 eV per atom and volumes by 2% on average."}, "notes": ["A learned potential took the relaxation's first steps, and DFT finished it. No distortion of lower symmetry was looked for, except any that an order of spins or orbitals brings, so the crystal may be unstable against one.", "The hull is built from a list of measured and predicted phases of these elements, in the same method. Most of those were relaxed by a learned potential and then loosely by DFT, which in a few left the potential's cell as it was.", "In our tests the cohesive energies of 22 transition metals missed by 0.4 eV per atom on average, and a compound carries its elements' errors in proportion.", "The states at the Fermi level are averaged over about 0.1 eV.", "The formation energy is relative to bcc Li, ferromagnetic fcc Ni and hcp Cd.", "Our list of phases has no other structure of this formula, so none was compared."], "caution": "Some of these results are doubtful; see the notes after them.", "structure": {"cell": {"a": 6.716}, "sites": [["Li", "4a", 0, 0, 0], ["Ni", "16e", 0.6253, 0.6253, 0.6253], ["Cd", "4c", 0.25, 0.25, 0.25]], "relaxed_in": "r²SCAN", "before_relaxation": {"source": "a calculated one from the Alexandria database", "space_group": "F-43m", "cell": {"a": 6.793}, "sites": [["Li", "4a", 0, 0, 0], ["Ni", "16e", 0.6253, 0.6253, 0.6253], ["Cd", "4c", 0.25, 0.25, 0.25]]}}, "values": {"formation_energy_eV_per_atom": -0.001, "energy_above_hull_meV_per_atom": 86, "cohesive_energy_eV_per_atom": 3.54, "band_gap_eV": 0.0, "states_at_fermi_level_per_eV_per_atom": 0.61, "unenhanced_sommerfeld_coefficient_mJ_per_K2_per_mol_of_atoms": 1.44, "density_g_per_cm3": 7.77, "volume_Å3_per_atom": 12.62, "magnetic_order": "ferromagnetic", "kind_of_order_is_decided_in_this_method": true, "net_moment_μB_per_formula_unit": 1.7, "dimensions_of_bonding": 3, "is_polar": false, "nearest_neighbours_Å": {"Ni–Ni": 2.37, "Li–Ni": 2.78, "Ni–Cd": 2.78}, "neighbours": {"Li": "12 Ni at 2.78 Å and 4 Cd at 2.91 Å", "Ni": "6 Ni (3 at 2.37 and 3 at 2.38 Å), 3 Li at 2.78 Å and 3 Cd at 2.78 Å [icosahedron]", "Cd": "12 Ni at 2.78 Å and 4 Li at 2.91 Å"}, "lowest_mixture_of_other_formulas": [{"formula": "Ni", "share_of_atoms": 0.667}, {"formula": "LiCd", "space_group": "Fd-3m", "share_of_atoms": 0.333, "formation_energy_eV_per_atom": -0.262, "structure_is_from": "the Materials Project"}], "energy_above_that_mixture_meV_per_atom": 86}, "notes_on_the_results": {"notes": ["DFT often gives a metal weak moments that the real one lacks, so this one's may not be real."]}, "run_times": {"relaxation_and_ground_state": ["The learned potential PET-OMat, first guess at the structure, which DFT may not use (6 atoms): 11 s on 4 vCPUs (AMD EPYC).", "r²SCAN single point, 9 runs: from 5 s (6 atoms, 9×9×9 k-mesh, light settings) to 5.5 min (12 atoms, 432 k-points, spin-polarised, light settings) on 4 vCPUs, summing to 14 min.", "r²SCAN single point, 4 runs (12 atoms, 432 k-points, spin-polarised, light settings): 40 to 79 s each on 16 vCPUs, summing to 4.0 min.", "r²SCAN relaxation, 2 runs (6 atoms, 4 steps): 26 s (11×11×11 k-mesh) and 56 s (8×8×8 k-mesh, spin-polarised) on 4 vCPUs (AMD EPYC).", "r²SCAN single point with band energies (6 atoms, 11×11×11 k-mesh, bands at 108 k-points, spin-polarised): 35 s on 4 vCPUs (AMD EPYC).", "Together these used 2.2 vCPU-hours."]}}